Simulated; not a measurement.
{"formula": "AgSeS5", "space_group": "P-1", "property": "spin–orbit splittings at the band edges", "method": {"name": "r²SCAN with spin–orbit coupling", "program": "dft", "known_error": "In our tests on 11 semiconductors with no atom heavier than tellurium, r²SCAN's split-off energies were typically 5% under the measured ones (in Carrier and Wei, arXiv:cond-mat/0403409), while its gaps are usually too narrow, and its spin splittings have had only one test against measurement (Sakano et al., arXiv:1205.3005)."}, "notes": ["The bands, and so the gap, were made self-consistent with spin–orbit coupling, with no atom moved.", "The crystal has an inversion, which with time reversal keeps every level twofold, so no band's spins are split.", "Coordinates of k are in the reciprocal axes of the conventional cell.", "The remaining notes are on the crystal's structure and ground state.", "r²SCAN+rVV10 puts Cu's and Ag's filled d levels too high, so such a compound's gap is typically 0.6 to 1.1 eV too narrow, and can close."], "caution": "The crystal's structure or ground state is in some doubt; see the notes after the results.", "structure": {"cell": {"a": 5.549, "b": 7.191, "c": 10.143, "alpha": 113.85, "beta": 99.77, "gamma": 94.29}, "sites": [["Ag", "1a", 0, 0, 0], ["Ag", "1e", 0.5, 0.5, 0], ["Se", "2i", 0.0684, 0.2748, 0.9052], ["S", "2i", 0.0965, 0.0769, 0.673], ["S", "2i", 0.2879, 0.4654, 0.6116], ["S", "2i", 0.3899, 0.0714, 0.1763], ["S", "2i", 0.4048, 0.2236, 0.6512], ["S", "2i", 0.3462, 0.714, 0.818]], "relaxed_in": "r²SCAN+rVV10", "starting_structure": "a calculated one from the Alexandria database"}, "values": {"r²SCAN_gap_without_the_coupling_eV": 0.59, "r²SCAN_gap_with_the_coupling_eV": 0.59, "valence_top_at": "zone-boundary point k = (0.5, 0, −0.5)", "conduction_bottom_at": "near k = (0.38, 0.1, −0.56)", "valence_spin_splitting_meV": 0, "valence_spin_splitting_coefficient_α_eV_Å": 0, "conduction_spin_splitting_meV": 0, "conduction_spin_splitting_coefficient_α_eV_Å": 0}, "ground_state": {"method": "r²SCAN+rVV10", "program": "dft", "energy_above_hull_meV_per_atom": 120, "magnetic_order": "none"}, "notes_on_the_results": {"notes": ["Without the coupling, neither edge is a threefold level that lies clear of the other bands, so no split-off energy is given.", "The remaining notes are on the crystal's structure and ground state.", "The crystal's relaxation moved far from the starting structure."]}, "run_times": {"this_property": ["r²SCAN single point (14 atoms, 36 k-points): 12 s on 4 vCPUs (AMD EPYC).", "r²SCAN single point (14 atoms, 140 k-points): 14 s on 16 vCPUs (AMD EPYC).", "r²SCAN single point with band energies, 2 runs (14 atoms, 72 k-points): 10 s (bands at 45 k-points) and 15 s (bands at 216 k-points) on 16 vCPUs (AMD EPYC).", "r²SCAN+SOC single point with band energies (14 atoms, 54 k-points, with a search for the band edges over many further k-points): 19 s on 16 vCPUs (AMD EPYC).", "Together these used 16 vCPU-minutes."]}}